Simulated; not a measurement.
{"formula": "ZrO2", "space_group": "P2_1/c", "property": "a dopant's or impurity's charge states, levels and formation energy", "of": {"defect": "Cu on Zr's site"}, "series": ["Guests on Zr's site in ZrO2 (P2_1/c)", "Cu on Zr's site in different crystals"], "results": {"r²SCAN": {"method": {"name": "r²SCAN supercell at one k-point, searched from several starting structures in PBEsol, with more supplied afterwards, corrected for its size, and set against HSE06's band edges, with the energies of the states that are stable or nearly so from a larger supercell of 144 atoms", "program": "VASP 6.6.1 for the supercells and the alignment of the band edges, and our DFT code for the host's permittivities, gap in HSE06 and competing phases, with our own scripts for the search, the relaxations and the size correction", "known_error": "As it's run here, against 45 measured levels of 3d metals on a site (19 in Si or Ge), this method was 0.21 eV off on average, or 17% of the gap (101% at worst), and mostly too high, where guessing mid-gap is 24% off. Any that it didn't find in the gap (8) count as at its edge. That missed our pass mark, since it often mistook the change from one guest to another. As it's run here, 30 levels of 3d metals were 0.19 eV from measured ones on average, or 22% of their mean depth, and mostly too high. Any that it didn't find in the gap (1) count as at its edge. The tests of the method as it's run here weren't blind: the calculation, and our rules for which values count, were refined after results on those cases had been seen, though nothing was fitted to them. With earlier builds and no larger supercell, a blind test passed our mark on 28 levels of Ti to Cu, nearly all in tetrahedral semiconductors, whose depths were 0.18 eV from measured ones on average (21% of the mean depth), though both in gaps of over 3.5 eV were 0.8 eV too high. Formation energies were checked only for 8 interstitial 3d metals in Si, and were 0.43 eV (16%) from measured ones on average, and mostly too low.", "formation_energies": "They are VASP's, all lowered by 0.09 eV, which is our DFT code's difference from it on single points at a charge of −2, each with its own elements. That is because VASP's PAW files here are lighter. At a charge of +3 the shifted energy still lies about 0.12 eV above our DFT code's."}, "values": {"host_band_gap_in_HSE06_eV": 5.21, "stable_charges": [1, -1, -2, -3], "further_charges_may_be_stable": true, "transition_levels": [{"charges": "+1/-1", "above_valence_band_eV": 1.24, "below_conduction_band_eV": 3.97}, {"charges": "-1/-2", "above_valence_band_eV": 1.9, "below_conduction_band_eV": 3.31}, {"charges": "-2/-3", "above_valence_band_eV": 3.97, "below_conduction_band_eV": 1.23}], "formation_energy_with_fermi_level_at_valence_band_top_eV": {"+1": 2.07, "0": 3.59, "-1": 4.54, "-2": 6.43, "-3": 10.41}, "formation_energy_with_fermi_level_in_mid_gap_eV": 1.23, "growth_for_these_energies": {"favours_the_defect": "most", "chemical_potentials_from_elements_at_0_K_eV": {"Cu": -0.47, "Zr": -9.04}, "in_equilibrium_with": ["O₂ gas at 1000 K and 1 bar", "solid CuO from the Materials Project"]}, "unpaired_electrons": {"+1": 0, "-1": null, "-2": 1, "-3": 0}, "capture_of_a_carrier": {"charge_before": -1, "captures": "electron", "zero_phonon_line_eV": 3.31, "relaxation_energy_eV": 0.95, "mean_phonon_energy_meV": null, "huang_rhys_factor": null, "classical_barrier_to_nonradiative_capture_eV": null, "emission_peak_if_radiative_eV": 2.36, "emission_width_at_300_K_eV": null}}, "bader_charges": {"method": "Bader's partition of r²SCAN's density in our DFT code, on VASP's structures and spins, in units of e. They are usually much smaller than formal charges.", "by_the_cell's_charge": {"+3": {"guest": 1.33, "atom_that_it_replaces": 2.69, "nearest_neighbours": [{"element": "O", "count": 4, "mean_charge": -1.18, "in_the_perfect_crystal": -1.34}]}, "+1": {"guest": 1.35, "atom_that_it_replaces": 2.69, "nearest_neighbours": [{"element": "O", "count": 4, "mean_charge": -1.2, "in_the_perfect_crystal": -1.34}]}, "−1": {"guest": 1.45, "atom_that_it_replaces": 2.69, "nearest_neighbours": [{"element": "O", "count": 6, "mean_charge": -1.25, "in_the_perfect_crystal": -1.34}]}, "−2": {"guest": 1.21, "atom_that_it_replaces": 2.69, "nearest_neighbours": [{"element": "O", "count": 4, "mean_charge": -1.29, "in_the_perfect_crystal": -1.34}]}, "−3": {"guest": 0.79, "atom_that_it_replaces": 2.69, "nearest_neighbours": [{"element": "O", "count": 3, "mean_charge": -1.3, "in_the_perfect_crystal": -1.33}]}}}, "second_code": {"method": "Our DFT code repeated the stable states in r²SCAN as single points on VASP's structures and spins, with its own PAW files and its own energies of the elements. It then searched each for a lower electronic state, with the spin free and the atoms held. The structures, the band edges, any change in a larger supercell and any hydrogen-like estimate are taken from the first calculation, so those aren't checked.", "levels_above_valence_band": {"(+1/−1)": {"VASP_eV": 1.24, "dft_eV": 1.26, "difference_as_percent_of_the_gap": 0.4}, "(−1/−2)": {"VASP_eV": 1.9, "dft_eV": 1.91, "difference_as_percent_of_the_gap": 0.2}, "(−2/−3)": {"VASP_eV": 3.97, "dft_eV": 4.01, "difference_as_percent_of_the_gap": 0.7}}, "formation_energy_from_the_elements_in_mid_gap": {"VASP_eV": 9.89, "dft_eV": 9.8, "difference_as_percent": -0.9}, "search_by_charge": {"+3": "It found no state more than 0.05 eV lower.", "+1": "It found no state more than 0.05 eV lower.", "−1": "It found no state more than 0.05 eV lower.", "−2": "It found no state more than 0.05 eV lower.", "−3": "It found no state more than 0.05 eV lower."}}, "g0w0": {"method": "Our DFT code ran G₀W₀ from r²SCAN, without spin–orbit coupling, on the host's own cell, with a k-mesh of 3×3×3, and on the defect's closed shells, with the supercell's 72 sites and one k-point. A closed shell's quasiparticle gives the level with the atoms held, and our own code corrects that for the cell's size, taking its charge as a point. VASP's energy of the relaxation that follows is added where an electron leaves, and subtracted where one arrives. A level that takes several electrons at once is the mean of its steps. These levels weren't converged in the cell's size or checked against measurements, and a d or f level can depend strongly on the functional from which G₀W₀ starts.", "host's_gap_eV": 5.5, "levels": {"(−2/−3)": {"r²SCAN's_level_as_percent_of_HSE06's_gap": 76, "G₀W₀'s_level_above_its_valence_band_eV": 4.67, "as_percent_of_its_gap": 85, "steps": [{"from_charge": -3, "to_charge": -2, "G₀W₀'s_level_with_the_atoms_held_eV": 3.6, "r²SCAN's_relaxation_energy_eV": 1.05, "change_in_a_larger_supercell_eV": 0.02}]}}}}, "HSE06": {"method": {"name": "HSE06 supercell at one k-point, with the atoms relaxed from where r²SCAN left them after a search in PBEsol, and also from where the other hybrid did, and from the structures that were supplied afterwards, and corrected for its size, with r²SCAN's changes of energy in a larger supercell of 144 atoms", "program": "Our DFT code, after the semilocal runs in VASP 6.6.1, with our own scripts for the search, the relaxations and the size correction", "known_error": "As it's run here, against 45 measured levels of 3d metals on a site (19 in Si or Ge), this method was 0.18 eV off on average, or 16% of the gap (101% at worst), where guessing mid-gap is 24% off. Any that it didn't find in the gap (7) count as at its edge. That missed our pass mark, since it often mistook the change from one guest to another. As it's run here, 30 levels of 3d metals were 0.18 eV from measured ones on average, or 21% of their mean depth. Any that it didn't find in the gap (5) count as at its edge. The tests of the method as it's run here weren't blind: the calculation, and our rules for which values count, were refined after results on those cases had been seen, though nothing was fitted to them."}, "values": {"host_band_gap_eV": 5.29, "stable_charges": [1, -2, -3], "further_charges_may_be_stable": true, "transition_levels": [{"charges": "+1/-2", "above_valence_band_eV": 1.39, "below_conduction_band_eV": 3.9}, {"charges": "-2/-3", "above_valence_band_eV": 4.15, "below_conduction_band_eV": 1.14}]}}, "DD-RSH-CAM": {"method": {"name": "DD-RSH-CAM supercell at one k-point, with the atoms relaxed from where r²SCAN left them after a search in PBEsol, and also from where the other hybrid did, and from the structures that were supplied afterwards, and corrected for its size, with r²SCAN's changes of energy in a larger supercell of 144 atoms", "program": "Our DFT code, after the semilocal runs in VASP 6.6.1, with our own scripts for the search, the relaxations and the size correction", "known_error": "As it's run here, against 42 measured levels of 3d metals on a site (19 in Si or Ge), this method was 0.23 eV off on average, or 19% of the gap (89% at worst), where guessing mid-gap is 24% off. Any that it didn't find in the gap (7) count as at its edge. That missed our pass mark, since it often mistook the change from one guest to another. It gave no value for 3 more. As it's run here, 27 levels of 3d metals were 0.44 eV from measured ones on average, or 51% of their mean depth. We count that as a miss. Any that it didn't find in the gap (7) count as at its edge. It gave no value for 3 more, which may be the harder ones. The tests of the method as it's run here weren't blind: the calculation, and our rules for which values count, were refined after results on those cases had been seen, though nothing was fitted to them."}, "values": {"host_band_gap_eV": 6.33, "stable_charges": [1, -2, -3], "further_charges_may_be_stable": true, "transition_levels": [{"charges": "+1/-2", "above_valence_band_eV": 2.08, "below_conduction_band_eV": 4.25}, {"charges": "-2/-3", "above_valence_band_eV": 5.59, "below_conduction_band_eV": 0.74}]}}}, "formation_energy_from_the_elements_in_mid_gap": {"about": "The guest comes from its element at 0 K, and any atom that it replaces returns to its own, so no compound limits their chemical potentials. The Fermi level is in the middle of HSE06's gap, and each method has its own lowest charge there. The elements have r²SCAN's structures and magnetic orders in each method, but for weak moments and moves worth under 0.05 eV, and any change that r²SCAN found in a larger supercell is added in each, unless the notes on HSE06 say otherwise. Unless it's noted otherwise, the r²SCAN and rev-vdW-DF2 values are VASP's, shifted by our DFT code's difference from it on single points in r²SCAN. The HSE06 value comes from the same code and supercells as its levels, with no dispersion forces. The rev-vdW-DF2 value comes from single points in VASP on r²SCAN's structures and spins, at each charge within 0.5 eV of the lowest in r²SCAN. HSE06's and rev-vdW-DF2's formation energies haven't been checked against measurements. HSE06's value rests on elemental Zr, and a hybrid is poorly suited to a metal with partly filled d bands.", "r²SCAN": {"program": "VASP, shifted towards our DFT code", "charge": -2, "energy_eV": 9.8}, "HSE06": {"program": "our DFT code", "charge": -2, "energy_eV": 9.54, "by_charge_with_fermi_level_at_valence_band_top_eV": {"+1": 10.65, "−2": 14.82, "−3": 18.97}}, "rev-vdW-DF2": {"program": "VASP, shifted towards our DFT code", "charge": -2, "energy_eV": 9.43}, "agreement": {"on_the_sign": "they agree", "spread_eV": 0.37, "spread_as_percent_of_the_mean_size": 4}}, "explaining_quantities": {"about": "These are for the first supercell, and the charges that came out stable, except those whose energy is only an estimate. Each functional relaxes from the last one's structure, and stops once it's predicted to gain under 8 meV more (16 in r²SCAN, after its first step), so distances may be a few hundredths of an Å off its own minimum, or still the last one's. One k-point can split bonds that should be equal, by as much as 6% for a soft centre in a narrow gap, and so a splitting of that size doesn't show a real distortion. A guest's move off its site may be false too. Orbitals are Kohn–Sham ones at the supercell's one k-point, which misses the band edges, and count from that functional's own valence-band top with no correction for the cell's charge, so they aren't transition levels. The nearest atoms needn't all be bonded.", "host_band_edges_on_r²SCAN's_structure_with_the_mean_potentials_aligned": {"r²SCAN": {"valence_band_top_eV": 0.0, "conduction_band_bottom_eV": 4.15}, "HSE06": {"valence_band_top_eV": -0.7, "conduction_band_bottom_eV": 4.51}}, "host_static_permittivity_in_r²SCAN_principal_values": [16.5, 21.0, 22.8], "r²SCAN": {"moments_and_shares": "within VASP's atomic spheres", "nearest_atoms_of_the_replaced_atom_Å": {"O": [2.06, 2.07, 2.15, 2.16, 2.17, 2.26, 2.26]}, "by_charge": {"+3": {"is_settled": false, "nearest_atoms_Å": {"O": [1.79, 1.83, 1.85, 1.89, 2.34, 2.92], "Zr": [2.89]}, "guest_off_its_site_Å": 0.89, "largest_move_of_a_host_atom_Å": 1.56, "the_cell's_moment_μB": 0, "highest_filled_orbital": {"eV": 0.04, "percent_on_the_guest": 9}, "lowest_empty_orbital": {"eV": 1.38, "percent_on_the_guest": 47}}, "+1": {"no_atom_moved_in_this_functional": true, "nearest_atoms_Å": {"O": [1.82, 1.87, 1.87, 1.91, 2.93, 2.96], "Zr": [3.0]}, "guest_off_its_site_Å": 0.76, "largest_move_of_a_host_atom_Å": 0.99, "the_cell's_moment_μB": 0, "highest_filled_orbital": {"eV": 0.02, "percent_on_the_guest": 5}, "lowest_empty_orbital": {"eV": 1.29, "percent_on_the_guest": 47}}, "-1": {"is_settled": false, "no_atom_moved_in_this_functional": true, "nearest_atoms_Å": {"O": [1.95, 1.99, 2.06, 2.12, 2.14, 2.27, 2.8]}, "guest_off_its_site_Å": 0.28, "largest_move_of_a_host_atom_Å": 0.28, "the_cell's_moment_μB": 2, "moment_on_the_guest_μB": 0.93, "highest_filled_orbital": {"eV": 0.04, "percent_on_the_guest": 0}, "lowest_empty_orbital": {"eV": 1.11, "percent_on_the_guest": 53}}, "-2": {"no_atom_moved_in_this_functional": true, "nearest_atoms_Å": {"O": [1.9, 1.94, 1.94, 2.09, 2.89, 2.92], "Zr": [3.01]}, "guest_off_its_site_Å": 0.71, "largest_move_of_a_host_atom_Å": 0.25, "the_cell's_moment_μB": 1, "moment_on_the_guest_μB": 0.65, "highest_filled_orbital": {"eV": 0.72, "percent_on_the_guest": 41}, "lowest_empty_orbital": {"eV": 2.56, "percent_on_the_guest": 68}}, "-3": {"no_atom_moved_in_this_functional": true, "nearest_atoms_Å": {"O": [1.91, 1.94, 1.95, 2.56, 2.92, 2.99], "Zr": [2.98]}, "guest_off_its_site_Å": 0.95, "the_cell's_moment_μB": 0, "highest_filled_orbital": {"eV": 2.87, "percent_on_the_guest": 78}, "lowest_empty_orbital": {"eV": 4.36, "percent_on_the_guest": 1}}}}, "HSE06": {"moments_and_shares": "Hirshfeld's and Voronoi's, in our DFT code", "nearest_atoms_of_the_replaced_atom_Å": {"O": [2.06, 2.06, 2.15, 2.15, 2.17, 2.26, 2.27]}, "by_charge": {"+3": {"is_settled": false, "nearest_atoms_Å": {"O": [1.77, 1.81, 1.83, 1.87, 2.41], "Zr": [2.88, 2.93]}, "guest_off_its_site_Å": 0.93, "largest_move_of_a_host_atom_Å": 1.57, "the_cell's_moment_μB": 0, "highest_filled_orbital": {"eV": 0.03, "percent_on_the_guest": 1}, "lowest_empty_orbital": {"eV": 2.85, "percent_on_the_guest": 44}}, "+1": {"nearest_atoms_Å": {"O": [1.8, 1.85, 1.87, 1.89, 2.97, 3.01], "Zr": [2.99]}, "guest_off_its_site_Å": 0.78, "largest_move_of_a_host_atom_Å": 1.01, "the_cell's_moment_μB": 0, "highest_filled_orbital": {"eV": -0.01, "percent_on_the_guest": 1}, "lowest_empty_orbital": {"eV": 2.62, "percent_on_the_guest": 45}}, "-2": {"nearest_atoms_Å": {"O": [1.9, 1.94, 1.95, 2.09, 2.86, 2.93, 2.99]}, "guest_off_its_site_Å": 0.69, "largest_move_of_a_host_atom_Å": 0.25, "the_cell's_moment_μB": 1, "moment_on_the_guest_μB": 0.73, "highest_filled_orbital": {"eV": 0.24, "percent_on_the_guest": 20}, "lowest_empty_orbital": {"eV": 4.44, "percent_on_the_guest": 67}}, "-3": {"nearest_atoms_Å": {"O": [1.95, 1.97, 1.99, 2.56, 2.92, 3.0], "Zr": [3.02]}, "guest_off_its_site_Å": 0.91, "the_cell's_moment_μB": 0, "highest_filled_orbital": {"eV": 2.64, "percent_on_the_guest": 72}, "lowest_empty_orbital": {"eV": 5.49, "percent_on_the_guest": 0}}}}, "DD-RSH-CAM": {"moments_and_shares": "Hirshfeld's and Voronoi's, in our DFT code", "nearest_atoms_of_the_replaced_atom_Å": {"O": [2.05, 2.07, 2.14, 2.14, 2.16, 2.27, 2.29]}, "by_charge": {"+3": {"is_settled": false, "nearest_atoms_Å": {"O": [1.76, 1.8, 1.82, 1.85, 2.41], "Zr": [2.9, 2.94]}, "guest_off_its_site_Å": 0.92, "largest_move_of_a_host_atom_Å": 1.58, "the_cell's_moment_μB": 0, "highest_filled_orbital": {"eV": -0.04, "percent_on_the_guest": 0}, "lowest_empty_orbital": {"eV": 4.39, "percent_on_the_guest": 49}}, "+1": {"nearest_atoms_Å": {"O": [1.94, 1.95, 2.02, 2.03, 2.16, 2.72, 2.76]}, "guest_off_its_site_Å": 0.79, "largest_move_of_a_host_atom_Å": 1.48, "the_cell's_moment_μB": 2, "moment_on_the_guest_μB": 0.86, "highest_filled_orbital": {"eV": 0.12, "percent_on_the_guest": 5}, "lowest_empty_orbital": {"eV": 4.72, "percent_on_the_guest": 1}}, "-2": {"nearest_atoms_Å": {"O": [1.91, 1.95, 1.97, 2.11, 2.8, 2.93, 2.95]}, "guest_off_its_site_Å": 0.65, "largest_move_of_a_host_atom_Å": 0.25, "the_cell's_moment_μB": 1, "moment_on_the_guest_μB": 0.86, "highest_filled_orbital": {"eV": 0.04, "percent_on_the_guest": 0}, "lowest_empty_orbital": {"eV": 6.52, "percent_on_the_guest": 0}}, "-3": {"nearest_atoms_Å": {"O": [2.03, 2.08, 2.11, 2.5, 2.61, 2.7, 2.82]}, "guest_off_its_site_Å": 0.46, "largest_move_of_a_host_atom_Å": 0.24, "the_cell's_moment_μB": 0, "highest_filled_orbital": {"eV": 2.15, "percent_on_the_guest": 73}, "lowest_empty_orbital": {"eV": 6.53, "percent_on_the_guest": 0}}}}}, "structure": {"host": {"relaxed_in": "r²SCAN", "relaxed_by": "our DFT code", "cell": {"a": 5.153, "b": 5.225, "c": 5.33, "beta": 99.41}, "sites": [["Zr", "4e", 0.2239, 0.0421, 0.2903], ["O", "4e", 0.0504, 0.7427, 0.5221], ["O", "4e", 0.4311, 0.167, 0.6554]], "starting_structure": "a measured one from the Crystallography Open Database"}, "defect_in_r²SCAN": {"supercell_vectors_Å": [[6.014, -5.225, -5.27], [6.014, 5.225, -5.27], [3.43, 0.0, 10.51]], "the_16_nearest_atoms_from_the_guest_by_charge_Å": {"+3, not settled": [["O", 1.43, 0.54, -0.91], ["O", 0.88, -0.07, 1.6], ["O", -1.55, 0.23, 0.98], ["O", -0.99, 0.21, -1.6], ["O", 0.78, -1.99, -0.94], ["Zr", -2.25, 1.76, -0.44], ["O", -0.5, -2.47, -1.47], ["Zr", -0.37, 1.33, 2.59], ["Zr", 0.55, 1.33, -2.69], ["O", -1.14, -2.59, 1.22], ["O", -1.03, 2.79, 1.16], ["O", -0.65, 2.82, -1.45], ["Zr", 3.05, 1.76, -0.45], ["O", 1.83, -2.42, -1.91], ["Zr", 2.53, -1.18, 2.26], ["Zr", -2.56, -1.38, 2.13]], "+1": [["O", 0.83, 1.61, 0.11], ["O", -0.92, -1.46, -0.71], ["O", 1.35, -0.87, 0.96], ["O", -1.31, 1.01, -0.95], ["O", -1.91, 1.26, 1.83], ["O", -1.48, -1.61, 2.0], ["Zr", 0.17, 2.27, -1.95], ["O", 1.32, 0.7, -2.63], ["O", 1.86, -1.9, -1.61], ["Zr", -2.09, -0.41, -2.41], ["Zr", -2.49, -2.52, 0.34], ["Zr", 0.14, -3.03, -1.94], ["Zr", 2.55, -2.55, 0.3], ["Zr", -2.49, 2.61, 0.31], ["O", 0.31, 0.62, 3.59], ["Zr", 2.2, -0.41, 2.93]], "-1, not settled": [["O", 1.67, -1.0, 0.06], ["O", 0.68, 0.74, 1.71], ["O", 1.0, 1.55, -0.93], ["O", -1.16, -1.48, 0.99], ["O", -1.64, 1.16, 0.73], ["O", -0.77, -1.34, -1.66], ["O", -1.4, 1.28, -2.06], ["Zr", 2.41, -0.37, 1.96], ["Zr", -0.55, 2.25, 2.36], ["Zr", -2.77, -0.37, 1.97], ["Zr", -2.29, -2.46, -0.67], ["O", 1.2, -1.88, 2.68], ["Zr", -2.29, 2.64, -0.68], ["Zr", 0.3, 2.2, -2.85], ["O", -3.55, -1.04, 0.09], ["O", 3.49, 1.2, 0.73]], "-2": [["O", 0.88, 1.68, -0.07], ["O", 1.47, -0.93, 0.84], ["O", -0.98, -1.46, -0.82], ["O", -1.44, 1.11, -1.02], ["O", 0.43, 0.73, 2.76], ["O", -1.52, -1.6, 1.91], ["Zr", 0.16, 2.26, -1.99], ["O", -2.07, 1.3, 1.76], ["O", 1.32, 0.71, -2.71], ["O", 1.86, -1.91, -1.74], ["Zr", -2.11, -0.36, -2.41], ["Zr", 2.08, -0.32, 2.79], ["Zr", -2.52, -2.5, 0.24], ["Zr", 0.12, -2.98, -2.0], ["Zr", 2.6, -2.51, 0.21], ["Zr", -2.49, 2.62, 0.25]], "-3": [["O", 0.65, 1.8, 0.03], ["O", -1.22, -1.31, -0.74], ["O", 1.35, -0.91, 1.07], ["O", -1.86, 1.43, -1.03], ["O", 1.67, -1.77, -1.61], ["Zr", -0.08, 2.35, -1.83], ["O", 1.14, 0.87, -2.62], ["O", 0.26, 0.89, 2.88], ["O", -1.74, -1.47, 2.05], ["Zr", -2.3, -0.19, -2.27], ["O", -2.29, 1.44, 1.9], ["Zr", -0.1, -2.83, -1.88], ["Zr", 2.43, -2.4, 0.35], ["Zr", 1.89, -0.21, 2.92], ["O", 0.66, -3.47, 0.06], ["Zr", -2.72, -2.34, 0.35]]}}}, "notes": {"on all the methods": ["Charges from +3 to −3 were calculated, in a supercell of 72 atoms whose images lie 9.6 Å apart. There, at one mean-value k-point, away from Γ, VASP relaxed 164 defect structures with PBEsol, and then, with r²SCAN, the best at each charge that the defect held. A relaxation stops, often at its first step in the second functional, once it is predicted to gain under 4 meV more in the first or 8 meV in the second (16 after its first step), and that gain is counted. One that runs out of steps may have up to 50 meV left. The size correction (after Kumagai and Oba) uses a static permittivity of 17 to 23 by axis. Of the structures in PBEsol, 64 began from random distortions, at charges of +3, +2, +1, −1, −2 and −3, and 25 of these came to no usable end. Where PBEsol left other forms near the best there, the lowest few were relaxed in r²SCAN too. Last, eleven in PBEsol began from the best structure of a nearby charge, which led to a lower state at a charge of 0. That stage, with its finds carried to nearby charges, lowered the first supercell's own state by 0.60 eV at 0. Since the first supercell's size can decide between close structures, one more of them, at a charge of −3, was relaxed in r²SCAN in a larger one too. No clearly lower state came of that. After all that, three more structures were supplied, since other runs of ours suggested a lower state or a further stable charge. At 0 there was one from an earlier search of ours for the same defect, in PBEsol and r²SCAN. At +1 there were two that we had relaxed from the same defect's structure in a like crystal. Each was relaxed in r²SCAN in the first supercell and, if it was sound there, in the larger one, which decides. That lowered r²SCAN's own state by 0.56 eV at +1. At 0 it gave no clearly lower state that is counted in r²SCAN. No such find was supplied at other charges, whose changes in the larger supercell stay as they were.", "Only the nearest neighbours are listed, so longer bonds may be left out.", "Every value leaves out spin–orbit coupling, which in r²SCAN hardly changes the host's gap.", "The host was relaxed with its symmetry kept. On a coarser k-mesh that both codes took, VASP's gap with the supercell's PAW files differs from our DFT code's in HSE06 by +0.003 eV (+0.1%), and in DD-RSH-CAM by +0.014 eV (+0.2%).", "DD-RSH-CAM's share of exact exchange comes from the electronic permittivity in r²SCAN, and wasn't made self-consistent. Fitted to the screening in the random-phase approximation on r²SCAN's bands, its inverse range is 1.47 Å⁻¹.", "The search can still miss a lower structure. In 91 settled defects of a random sample, twelve further random starting structures at each charge that they held lowered the least energy at some Fermi level by over 0.1 eV in 11, in r²SCAN's first supercell. The median of those falls was 0.4 eV (17% of the gap), and the largest 1.9 eV. Counting unstable charges too, 27 of 424 states fell by over 0.1 eV. This record's values include no such further random structures.", "To scale any error here, 0.1 eV is 1.9% of this crystal's gap in HSE06. The tests and other runs of ours that the methods' notes cite mostly used earlier builds of the programs."], "on r²SCAN": ["Aligned by the mean electrostatic potential, HSE06's valence-band top lies 0.70 eV below r²SCAN's, and its conduction-band bottom 0.36 eV above r²SCAN's, whose gap is 4.15 eV with the supercell's settings. Unless it is said below, a deep level stays put while those edges move, so its depth changes by that edge's shift.", "With r²SCAN, VASP also relaxed the states that are stable or nearly so in a larger supercell, of 144 atoms whose images lie 12.5 Å apart, and corrected them likewise. That changed their energies by +0.32 eV at +3, +0.17 eV at +2, +0.06 eV at +1, +0.03 eV at 0, +0.04 eV at −1, +0.03 eV at −2 and +0.05 eV at −3. The results include those changes, while the structures and the relaxation that follows a capture are the first cell's. Any other charge takes the change of the nearest one that was repeated. Counting from the valence-band top, the first cell alone gave (+3/+1) at 0.38 eV; (+1/−1) at 1.25 eV; (−1/−2) at 1.90 eV; (−2/−3) at 3.95 eV. Not all of that is settled. A still larger cell might move (+3/+1) by up to as much again, either way.", "The level (+1/−1) takes more than one electron at once (negative U), and there the charge 0 lies 0.29 eV higher.", "At a charge of −3, it has 3 O at 1.91 to 1.95 Å, where Zr had 7 O at 2.05 to 2.27 Å (of which 4 O are now 2.56 to 3.31 Å away), and lies 1.0 Å off the site. At a charge of −2, with one unpaired electron and 66% of the atoms' spin on one Cu, it has 4 O at 1.90 to 2.09 Å, where Zr had 7 O at 2.05 to 2.27 Å (of which 3 O are now 2.89 to 3.01 Å away), and lies 0.7 Å off the site. At a charge of −1, with two unpaired electrons and 48% of the atoms' spin on one Cu, it has 6 O at 1.95 to 2.27 Å, where Zr had 7 O at 2.05 to 2.27 Å (of which 1 O is now 2.80 Å away), and lies 0.3 Å off the site. At a charge of +1, it has 4 O at 1.82 to 1.91 Å, where Zr had 7 O at 2.05 to 2.27 Å (of which 3 O are now 2.93 to 3.66 Å away), and lies 0.8 Å off the site, and one O atom has moved 1.0 Å away from the defect's site, and two O have formed a bond of 1.49 Å. At a charge of +3, it has 4 O at 1.79 to 1.89 Å, where Zr had 7 O at 2.05 to 2.27 Å (of which 3 O are now 2.34 to 3.08 Å away), and lies 0.9 Å off the site, and one O atom has moved 1.6 Å off its site, and two O have formed a bond of 1.46 Å.", "At a charge of −1 the defect can capture an electron from the conduction-band bottom, which frees 3.31 eV. The atoms then move, by 8.0 amu^½ Å in mass-weighted distance, and give 0.95 eV to phonons, so the emission peaks at 2.36 eV. Of that relaxation, 0.29 eV is the correction for the cell's size, mostly for the ions' polarisation beyond it. The motion and its forces are only those within the cell. Any error in HSE06's gap passes into these energies. So this capture's relaxation probably includes a step from one well to another, which one pair of parabolas doesn't describe, and no phonon energy, Huang–Rhys factor, barrier or width is given. This isn't the light of a transition within Cu's own d or f shells, which wasn't calculated. In our tests of an earlier version of this method in GaN, emission peaks were 0.15 to 0.9 eV too low, or 4 to 26% of its gap.", "At a charge of −1 at least one starting structure didn't settle, or moved atoms too far out for this cell, and is left out. Where Cu has a partly filled d or f shell, its levels are less sure, since r²SCAN misplaces such a shell. The spin isn't settled, since in the first supercell, with no unpaired electrons the charge of −1 lies only about 0.01 eV higher than with two.", "At a charge of +3, some of the holes are in a bond between the host's own O atoms. In r²SCAN the lowest such bond that we found in the perfect crystal, calculated likewise, has its own level (+2/0) 0.51 eV above the valence-band top. The defect's state in r²SCAN lies 0.52 eV higher than it would with such holes in such bonds far away, so they are taken as the host's, and that method counts no charge from +3 up. Whether a charge more positive than +1 is stable isn't known, since that turns on an energy that this method can't give.", "These numbers aren't settled, and are only for information. With the Fermi level at the valence-band top, the formation energy came out at 1.56 eV at a charge of +3 and 1.90 eV at +2. Counted from the valence-band top, the runs put the level (+3/+1) at 0.25 eV.", "O₂ is taken as no richer than at 1000 K and 1 bar, and all else is at 0 K. With the Fermi level less than 1.99 eV below the conduction-band bottom its energy is below zero, so it would form until it had pushed the Fermi level back.", "HSE06 often makes so wide a gap too narrow, by a few tenths of an eV or, in the widest, by over 2 eV, so levels may lie further from one edge or both than is given, and one just inside the true gap may be missed. The edges' error also passes into the formation energies of charged states, and of those with a shallow or localised carrier.", "The chemical potentials rest on energies at 0 K in r²SCAN, by our DFT code, of the elements, the host and any competing phases, each relaxed within its symmetry and searched for lower magnetic states in small cells. Those phases were picked from lists of known and predicted crystals by earlier calculations and learned potentials' estimates, so one may have been missed. Unmeasured cells that seem to be only the host with a little of the guest weren't counted."], "on HSE06": ["Our DFT code then relaxed the perfect cell and 17 of the defect's structures in HSE06, on the same lattice. The perfect cell's atoms moved by up to 0.01 Å, which gained 0.04 eV, and the defect's structures were given the same moves beforehand. The valence-band top and the gap of 5.29 eV are HSE06's by our DFT code for the crystal's own cell, whose atoms were relaxed likewise, but on a k-mesh and with its symmetry kept. That widened the gap by 0.08 eV.", "At a charge of +3, some of the holes are in a bond between the host's own O atoms. In HSE06 the lowest such bond that we found in the perfect crystal, calculated likewise, has its own level (+2/0) 0.67 eV above the valence-band top. The defect's state in HSE06 lies 0.46 eV higher than it would with such holes in such bonds far away, so they are taken as the host's, and that method counts no charge from +3 up. Whether a charge more positive than +1 is stable isn't known.", "At each structure's end our DFT code searched for a lower electronic state, with the net spin free. The atoms were held in that search, so it can miss a state that is lower only once they have moved. For the states that count it found none more than 0.03 eV lower.", "At a charge of +2 the defect was also relaxed from the structure and spin that it has in DD-RSH-CAM, which gave no clearly lower state that it holds tightly. At a charge of +1 the defect was also relaxed from the structure and spin that it has in DD-RSH-CAM, which gave no clearly lower state that it holds tightly. At a charge of −1 the defect was also relaxed from the structure and spin that it has in DD-RSH-CAM, which gave no clearly lower state that it holds tightly. At a charge of −3 the defect was also relaxed from the structure and spin that it has in DD-RSH-CAM, which gave no clearly lower state that it holds tightly. Last, this hybrid relaxed the defect straight from each supplied structure. At +1 and 0 that gave the state that counts, whose gain on relaxing is from there.", "With r²SCAN, VASP also relaxed the states that are stable or nearly so in a larger supercell, of 144 atoms whose images lie 12.5 Å apart, and corrected them likewise. That changed their energies by +0.32 eV at +3, +0.17 eV at +2, +0.06 eV at +1, +0.03 eV at 0, +0.04 eV at −1, +0.03 eV at −2 and +0.05 eV at −3. HSE06 wasn't run in that cell, and its energies at those charges are given the same changes. A still larger cell might move a level by up to as much again, either way. Any other charge takes the change of the nearest one that was repeated. But the hybrid's state takes +0.06 eV at 0 instead, which is r²SCAN's change for another of its structures or spins.", "As the Fermi level rises through the gap, the defect's charge seems to go from +3 to +1, then −2, then −3. (+3/+1) isn't settled, and came out 0.44 eV above the valence-band top and 4.85 eV below the conduction-band bottom. It takes more than one electron at once (negative U), and there the charge +2 lies 0.19 eV higher. (+1/−2) lies 1.39 eV above the valence-band top and 3.90 eV below the conduction-band bottom. It takes more than one electron at once (negative U), and there the charge 0 lies 0.27 eV higher and −1 lies 0.01 eV higher. (−2/−3) lies 4.15 eV above the valence-band top and 1.14 eV below the conduction-band bottom.", "Counting from the valence-band top, the study from r²SCAN's energies, in HSE06's gap of 5.21 eV on r²SCAN's structure, has (+3/+1) at 0.25 eV; (+1/−1) at 1.24 eV; (−1/−2) at 1.89 eV; (−2/−3) at 3.97 eV. Not all of that study's levels are settled.", "At a charge of −3, it has 3 O at 1.95 to 1.99 Å, where Zr had 7 O at 2.05 to 2.27 Å (of which 4 O are now 2.56 to 3.25 Å away), and lies 0.9 Å off the site. At a charge of −2, with one unpaired electron and 73% of the atoms' spin on one Cu, it has 4 O at 1.90 to 2.09 Å, where Zr had 7 O at 2.05 to 2.27 Å (of which 3 O are now 2.86 to 2.99 Å away), and lies 0.7 Å off the site. At a charge of +1, it has 4 O at 1.80 to 1.89 Å, where Zr had 7 O at 2.05 to 2.27 Å (of which 3 O are now 2.97 to 3.69 Å away), and lies 0.8 Å off the site, and one O atom has moved 1.0 Å away from the defect's site, and two O have formed a bond of 1.46 Å. At a charge of +3, it has 4 O at 1.77 to 1.87 Å, where Zr had 7 O at 2.05 to 2.27 Å (of which 3 O are now 2.41 to 3.17 Å away), and lies 0.9 Å off the site, and one O atom has moved 1.6 Å off its site, and two O have formed a bond of 1.41 Å.", "The defect's own relaxation in HSE06 gained 0.14 eV at +3, 0.20 eV at +2, 0.05 eV at +1, 0.05 eV at 0, 0.03 eV at −1, 0.01 eV at −2 and 0.05 eV at −3.", "The following capture's numbers are only for information, and aren't settled, since one of its two states isn't counted as stable. At a charge of +1 the defect can capture an electron from the conduction-band bottom, which frees 3.62 eV. The atoms then move, by 8.1 amu^½ Å in mass-weighted distance, and give 0.64 eV to phonons, so the emission peaks at 2.98 eV. Of that relaxation, 0.31 eV is the correction for the cell's size, mostly for the ions' polarisation beyond it. The motion and its forces are only those within the cell. By the forces that set off that motion, the phonons' mean energy is 121 meV, and so the Huang–Rhys factor is 5.3. That makes the band 0.66 eV wide at half its height in the cold, and 0.66 eV at 300 K. The two states' parabolas cross 3.5 eV up, which is the classical barrier to capture without light. Any error in HSE06's gap passes into these energies. This capture is at the level (+1/0), 1.66 eV above the valence-band top and 3.62 eV below the conduction-band bottom. That isn't among the levels above, since the state at a charge of 0 misses being stable by 0.27 eV where it comes nearest. In that state, with one unpaired electron and 73% of the atoms' spin on one Cu, it has 4 O at 1.88 to 1.97 Å, where Zr had 7 O at 2.05 to 2.27 Å (of which 3 O are now 2.60 to 2.96 Å away), and lies 0.6 Å off the site, and one O atom has moved 1.1 Å off its site, and two O have formed a bond of 1.46 Å.", "At a charge of −1 at least one starting structure didn't settle, or moved atoms too far out for this cell, and is left out. Where Cu has a partly filled d or f shell, its levels are less sure, since its starting structures and spins come mostly from semilocal functionals, and a hybrid too can misplace such a shell.", "HSE06 often makes so wide a gap too narrow, by a few tenths of an eV or, in the widest, by over 2 eV, so levels may lie further from one edge or both than is given, and one just inside the true gap may be missed."], "on DD-RSH-CAM": ["Our DFT code then relaxed the perfect cell and 17 of the defect's structures in DD-RSH-CAM, on the same lattice. The perfect cell's atoms moved by up to 0.06 Å, which gained 0.17 eV, and the defect's structures were given the same moves beforehand. The valence-band top and the gap of 6.33 eV are DD-RSH-CAM's by our DFT code for the crystal's own cell, whose atoms were relaxed likewise, but on a k-mesh and with its symmetry kept. That widened the gap by 0.17 eV. DD-RSH-CAM's share of exact exchange falls from 100% at short range to 21% at long range, which is the inverse of the crystal's electronic permittivity, and is half way between at 0.3 Å. Where a band edge is made of d levels whose shell isn't full, DD-RSH-CAM's gap can be far too wide: by 1 to 3 eV in the monoxides from MnO to NiO (Liu et al., 2020, J. Phys.: Condens. Matter 32, 015502). In our tests it is 0.7 eV too wide in TiO₂, whose shell is empty, and in LiCoO₂, whose cobalt has no moment, it is 6.5 eV where HSE06 gives 4.2.", "At a charge of +3, some of the holes are in a bond between the host's own O atoms. In DD-RSH-CAM the lowest such bond that we found in the perfect crystal, calculated likewise, has its own level (+2/0) 1.36 eV above the valence-band top. The defect's state in DD-RSH-CAM lies 1.43 eV higher than it would with such holes in such bonds far away, so they are taken as the host's, and that method counts no charge from +3 up. Whether a charge more positive than +1 is stable isn't known.", "At each structure's end our DFT code searched for a lower electronic state, with the net spin free. The atoms were held in that search, so it can miss a state that is lower only once they have moved. At a charge of −1 the state that counts is that search's, with opposed moments and no net spin, and lies 0.71 eV below the state with no net spin from which the search began, which is part of its gain on relaxing.", "At a charge of +2 the defect was also relaxed from the structure and spin that it has in HSE06, which gave no clearly lower state that it holds tightly. At a charge of +1 the defect was also relaxed from the structure and spin that it has in HSE06, which gave no clearly lower state that it holds tightly. At a charge of −1 the defect was also relaxed from the structure and spin that it has in HSE06, which gave no clearly lower state that it holds tightly. At a charge of −3 the defect was also relaxed from the structure and spin that it has in HSE06, which gave no clearly lower state that it holds tightly. Last, this hybrid relaxed the defect straight from each supplied structure. At +1 and 0 that gave the state that counts, whose gain on relaxing is from there.", "With r²SCAN, VASP also relaxed the states that are stable or nearly so in a larger supercell, of 144 atoms whose images lie 12.5 Å apart, and corrected them likewise. That changed their energies by +0.32 eV at +3, +0.17 eV at +2, +0.06 eV at +1, +0.03 eV at 0, +0.04 eV at −1, +0.03 eV at −2 and +0.05 eV at −3. DD-RSH-CAM wasn't run in that cell, and its energies at those charges are given the same changes. A still larger cell might move a level by up to as much again, either way. Any other charge takes the change of the nearest one that was repeated. But the hybrid's state takes +0.02 eV at +1 and +0.06 eV at 0 instead, which is r²SCAN's change for another of its structures or spins.", "As the Fermi level rises through the gap, the defect's charge seems to go from +3 to +1, then −2, then −3. (+3/+1) isn't settled, and came out 0.64 eV above the valence-band top and 5.69 eV below the conduction-band bottom. It takes more than one electron at once (negative U), and there the charge +2 lies 0.46 eV higher. (+1/−2) lies 2.08 eV above the valence-band top and 4.25 eV below the conduction-band bottom. It takes more than one electron at once (negative U), and there the charge 0 lies 0.22 eV higher and −1 lies 0.35 eV higher. (−2/−3) lies 5.59 eV above the valence-band top and 0.74 eV below the conduction-band bottom.", "Counting from the valence-band top, the study from r²SCAN's energies, in HSE06's gap of 5.2 eV, has (+3/+1) at 0.25 eV; (+1/−1) at 1.24 eV; (−1/−2) at 1.89 eV; (−2/−3) at 3.97 eV. That puts (+3/+1) 4.96 eV, (+1/−1) 3.97 eV, (−1/−2) 3.31 eV and (−2/−3) 1.23 eV below HSE06's conduction-band bottom. Not all of that study's levels are settled.", "At a charge of −3, it has 3 O at 2.03 to 2.11 Å, where Zr had 7 O at 2.05 to 2.30 Å (of which 4 O are now 2.50 to 2.82 Å away), and lies 0.5 Å off the site. At a charge of −2, with one unpaired electron and 85% of the atoms' spin on one Cu, it has 4 O at 1.91 to 2.11 Å, where Zr had 7 O at 2.05 to 2.30 Å (of which 3 O are now 2.80 to 2.95 Å away), and lies 0.7 Å off the site. At a charge of +1, with two unpaired electrons and 73% of the atoms' spin on one Cu and one O, it has 5 O at 1.94 to 2.16 Å, where Zr had 7 O at 2.05 to 2.30 Å (of which 2 O are now 2.72 to 2.76 Å away), and lies 0.8 Å off the site, and one O atom has moved 1.5 Å off its site, and two O have formed a bond of 1.28 Å. At a charge of +3, it has 4 O at 1.76 to 1.85 Å, where Zr had 7 O at 2.05 to 2.30 Å (of which 3 O are now 2.41 to 3.20 Å away), and lies 0.9 Å off the site, and one O atom has moved 1.6 Å off its site, and two O have formed a bond of 1.40 Å.", "The defect's own relaxation in DD-RSH-CAM gained 0.31 eV at +3, 0.43 eV at +2, 0.31 eV at +1, 0.12 eV at 0, 0.79 eV at −1, 0.05 eV at −2 and 0.22 eV at −3.", "The following capture's numbers are only for information, and aren't settled, since one of its two states isn't counted as stable. At a charge of +1 the defect can capture an electron from the conduction-band bottom, which frees 4.02 eV. The atoms then move, by 10.3 amu^½ Å in mass-weighted distance, and give 2.08 eV to phonons, so the emission peaks at 1.95 eV. Of that relaxation, 0.34 eV is the correction for the cell's size, mostly for the ions' polarisation beyond it. The motion and its forces are only those within the cell. Any error in DD-RSH-CAM's gap passes into these energies. So this capture's relaxation may include a step from one well to another, which one pair of parabolas doesn't describe, and no phonon energy, Huang–Rhys factor, barrier or width is given. This capture is at the level (+1/0), 2.30 eV above the valence-band top and 4.02 eV below the conduction-band bottom. That isn't among the levels above, since the state at a charge of 0 misses being stable by 0.22 eV where it comes nearest. In that state, with one unpaired electron and 84% of the atoms' spin on one Cu, it has 4 O at 1.88 to 1.98 Å, where Zr had 7 O at 2.05 to 2.30 Å (of which 3 O are now 2.53 to 2.95 Å away), and lies 0.6 Å off the site, and one O atom has moved 1.1 Å off its site, and two O have formed a bond of 1.44 Å.", "At a charge of −1 at least one starting structure didn't settle, or moved atoms too far out for this cell, and is left out. Where Cu has a partly filled d or f shell, its levels are less sure, since its starting structures and spins come mostly from semilocal functionals, and a hybrid too can misplace such a shell.", "The search can miss holes that are trapped on separate anions, and the hybrid was given a further start for them only where its notes say so, on one choice of atoms. So a state with several holes may lie lower than any here, by some tenths of an eV or more, which would move or add levels on the valence band's side.", "No charge more positive than +3 was calculated, though it may reach one, so a level may be missing, and the formation energy too high."]}, "run_times": ["HSE06 single point, with a search for lower states, in our DFT code (72 atoms): 295 s on 8 vCPUs (AMD EPYC).", "HSE06 relaxation, with a search for lower states, in our DFT code, 4 runs (72 atoms): 188 to 2,026 s each on 8 vCPUs (AMD EPYC, Intel Xeon).", "HSE06 band edges of the host in our DFT code (12 atoms): 12 s on 16 vCPUs (AMD EPYC).", "HSE06 relaxation of the host's own cell in our DFT code (12 atoms): 41 s on 8 vCPUs (AMD EPYC).", "HSE06 band edges of the host in our DFT code (12 atoms): 31 s on 8 vCPUs (Intel Xeon).", "HSE06 relaxation, with a search for lower states, in our DFT code, 12 runs (72 atoms): 17 to 40 s each on one H200.", "DD-RSH-CAM single point, with a search for lower states, in our DFT code (72 atoms): 439 s on 8 vCPUs (AMD EPYC).", "DD-RSH-CAM relaxation, with a search for lower states, in our DFT code, 4 runs (72 atoms): 479 to 5,912 s each on 8 vCPUs (AMD EPYC, Intel Xeon).", "DD-RSH-CAM band edges of the host in our DFT code (12 atoms): 20 s on 16 vCPUs (AMD EPYC).", "DD-RSH-CAM relaxation of the host's own cell in our DFT code (12 atoms): 230 s on 8 vCPUs (Intel Xeon).", "DD-RSH-CAM band edges of the host in our DFT code (12 atoms): 51 s on 8 vCPUs (AMD EPYC).", "DD-RSH-CAM relaxation, with a search for lower states, in our DFT code, 12 runs (72 atoms): 28 to 81 s each on one H200.", "HSE06 relaxation, with a search for lower states, in our DFT code, 2 runs (72 atoms): 20 to 44 s each on one H100.", "HSE06 single point, with a search for lower states, in our DFT code (72 atoms): 15 s on one H100.", "DD-RSH-CAM relaxation, with a search for lower states, in our DFT code, 2 runs (72 atoms): 62 to 92 s each on one H100.", "DD-RSH-CAM single point, with a search for lower states, in our DFT code (72 atoms): 31 s on one H100.", "HSE06 single point of a reference in our DFT code, 2 runs (1 to 2 atoms): 38 to 41 s each on 8 vCPUs (AMD EPYC).", "r²SCAN single point, with a search for lower states, in our DFT code, 6 runs (72 atoms): 36 to 136 s each on 8 vCPUs (AMD EPYC, AMD EPYC 9755, Intel Xeon).", "r²SCAN single point of a reference in our DFT code, 2 runs (1 to 2 atoms): 4 to 8 s each on 8 vCPUs (AMD EPYC).", "G₀W₀ of the host in our DFT code (12 atoms): 22 s on 16 vCPUs (AMD EPYC).", "G₀W₀ of a doped supercell in our DFT code, 3 runs (72 atoms): 89 to 129 s each on 16 vCPUs (AMD EPYC, AMD EPYC 9755)."]}